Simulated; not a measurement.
{"formula": "CuIn3P2Te2", "space_group": "P-4m2", "property": "point defect", "of": {"defect": "P vacancy"}, "method": {"name": "DD-RSH-CAM supercell at one k-point, with the atoms held where r²SCAN+rVV10 left them after a search in PBEsol, and corrected for its size", "program": "VASP 6.6.1, with our DFT code for the band gap and the permittivities, and pydefect 0.10.1 for the correction", "known_error": "Seven anion vacancies' levels were 0.2 eV from measured ones on average."}, "notes": ["Those differ slightly, which adds to the error of any difference between the runs, and can by itself fail a check.", "The remaining notes are on the crystal's structure and ground state.", "The ground state's two gaps alone don't show whether spin–orbit coupling has inverted the bands.", "r²SCAN+rVV10 puts Cu's and Ag's filled d levels too high, so such a compound's gap is typically 0.6 to 1.1 eV too narrow, and can close.", "With spin–orbit coupling a gap in r²SCAN+rVV10 is usually too narrow, unless the bands are inverted, so it needn't be nearer the real one than the gap without."], "caution": "Some of these results are doubtful; see the notes after them.", "structure": {"cell": {"a": 4.262, "c": 12.137}, "sites": [["Cu", "1a", 0, 0, 0], ["In", "1d", 0, 0, 0.5], ["In", "2f", 0.5, 0.5, 0.2639], ["P", "2g", 0, 0.5, 0.3817], ["Te", "2g", 0, 0.5, 0.8845]], "relaxed_in": "r²SCAN+rVV10", "starting_structure": "a calculated one, made by putting other elements into a structure from the Materials Project or the Crystallography Open Database and relaxing it with the learned potential PET-OMat"}, "values": {"host_band_gap_eV": 0.97, "further_charges_may_be_stable": true}, "ground_state": {"method": "r²SCAN+rVV10", "program": "our DFT code", "energy_above_hull_meV_per_atom": 12, "magnetic_order": "none"}, "notes_on_the_results": {"notes": ["Charges from +3 to −3 were calculated, in a supercell of 48 atoms whose images lie 9.5 Å apart. There, at one mean-value k-point, away from Γ, VASP relaxed 18 defect structures with PBEsol, and then, with r²SCAN+rVV10, the best at each charge that the defect held. A relaxation stops, often at its first step in the second functional, once it is predicted to gain under 4 meV more in the first or 8 meV in the second, and that gain is counted. One that runs out of steps may have up to 50 meV left. The size correction (after Kumagai and Oba) uses a static permittivity of 12.0 to 12.2 by axis, from our DFT code's perturbation theory with r²SCAN. That functional gives this crystal a direct gap of only 0.32 eV, so the permittivity is a rough one, from a coarse k-mesh that avoids the points of high symmetry.", "VASP then ran DD-RSH-CAM on five of the defect's structures and on the perfect cell, with the atoms held. Those are the states that were stable in r²SCAN or might become so, and the hybrid hasn't tested any other charge. The valence-band top is the perfect cell's highest level, moved by r²SCAN's step from its k-point to the true top, and the gap of 1.0 eV is DD-RSH-CAM's by our DFT code. These values leave out spin–orbit coupling, which narrows the ground state's gap by 0.12 eV. DD-RSH-CAM's share of exact exchange falls from 100% at short range to 9% at long range, which is the inverse of the crystal's electronic permittivity, and is half way between at 0.4 Å. In our tests DD-RSH-CAM gives Cu₂O its measured gap, but makes those of CuCl, CuBr and CuI 0.5 to 0.8 eV too wide.", "As the Fermi level rises through the gap, the defect's charge goes from +1 to −1. (+1/−1) lies 0.48 eV above the valence-band top and 0.50 eV below the conduction-band bottom. It takes more than one electron at once (negative U), and there the charge 0 lies 0.24 eV higher.", "Counting from the valence-band top, the study from r²SCAN+rVV10's energies, in HSE06's gap of 0.8 eV, has (0/−1) shallow, about 0.043 eV from the valence-band top by a hydrogen-like model. Not all of that study's levels are settled.", "At a charge of +1, its 4 nearest In (at first 2.57 Å away) move by up to 0.3 Å outwards and 0.4 Å inwards. At a charge of −1, its 4 nearest In (at first 2.57 Å away) move about 0.35 Å inwards.", "The study in r²SCAN has these doubts, which the hybrid hasn't tested. With the Fermi level at the valence-band top, Te on P's site and a distant vacancy of Te together cost 1.2 eV less, so there this vacancy may turn into such a pair."]}, "run_times": {"this_property": ["Our DFT code, r²SCAN DFPT permittivity and Born charges with their ground state (8 atoms, 243 k-points, 1,944-point k-mesh for the density and further k-points of its own for the field's response): 49 s on 16 vCPUs (AMD EPYC).", "Our DFT code, RPA@r²SCAN dielectric matrix at one q-point with its ground state (8 atoms, 4 k-points, 920 empty bands, 150 eV screening cutoff): 20 s on 16 vCPUs (AMD EPYC).", "Our DFT code, DD-RSH-CAM single point, 2 runs (8 atoms, 147 k-points): 2.1 min each on 16 vCPUs (AMD EPYC).", "Our DFT code, DD-RSH-CAM's screened stand-in single point with band energies (8 atoms, 147 k-points, bands at 3 k-points): 3.3 min on 16 vCPUs (AMD EPYC).", "Our DFT code, r²SCAN single point, 2 runs (8 atoms): 10 s (50 k-points) and 14 s (243 k-points) on 4 vCPUs (AMD EPYC).", "Our DFT code, r²SCAN single point with band energies, 4 runs (8 atoms): from 10 s (147 k-points, bands at 4 k-points) to 25 s (100 k-points, bands at 78 k-points) on 4 vCPUs (AMD EPYC), summing to 58 s.", "Our DFT code, HSE06 single point with band energies (8 atoms, 147 k-points, bands at 3 k-points): 2.2 min on 16 vCPUs (AMD EPYC).", "Our DFT code, HSE06 single point (8 atoms, 147 k-points): 69 s on 16 vCPUs (AMD EPYC).", "Our DFT code, r²SCAN DFPT permittivity and Born charges with their ground state (8 atoms, 36 k-points): 4.1 min on 4 vCPUs (AMD EPYC).", "Our DFT code, r²SCAN DFPT Γ-point phonons with their ground state (8 atoms, 36 k-points): 12 min on 4 vCPUs (AMD EPYC).", "pydefect, finite-size charge corrections, 22 runs: 2 to 3 s each on 4 vCPUs, summing to 45 s.", "Its runs, timed or not, include those on the perfect crystal, and the semilocal search for the defect's structures."]}}